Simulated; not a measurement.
{"series": "Au in the voids of amorphous Ta–Si–N with about 2.5 to 3 Ta to each Si", "what_changes": "the share of N", "about": "These values are gathered from the members' own records, and the series may have further members that aren't given here. A pair of members is compared in the methods that have both. The methods disagree on it if two put it in opposite orders, each by more than any stated margin, and it's otherwise too close to tell if one is within that margin. Signs are counted likewise. A percentage is null where the mean size is within the margin. Agreement between methods doesn't show that they're right.", "quantities": [{"quantity": "the mean solution energy of an extra atom that was put into a void, against its element, in eV", "methods_and_checks": ["Plane-wave PAW DFT, on paths that a learned potential proposed, in cells of 100 to 120 atoms that learned potentials quenched. The other methods are single points on them, and PBEsol's and RPBE's are scaled to their own volumes. This missed its check. It rests on three loose measurements of Cu's activation energy, with a mark of 25% on average. The last probably includes the energy of solution, and our mean top over the element is 58% under it. We found no value that we could use for amorphous Ta–N, Ta–Si–N, Ti–Si–N, W–N or a carbide. In 32 scored cases in metallic glasses the same barrier was on average 53% off, and too low in all. So these single hops' barriers and rates shouldn't be taken for those of long-range diffusion. No solution energy was checked. Sites differ, so in nitrides and carbides a case's mean solution energy has a standard error of about 0.24 eV (34% of its typical size), and its mean barrier one of 0.23 eV (18%). In other hosts those are 0.16 eV (26%) and 0.18 eV (16%)."], "members": [{"member": "amorphous Ta₇₅Si₂₅", "note": "In 2 of 6 places it took a host atom's site. Its record has doubts on 1 of 6 places.", "r²SCAN": 1.4, "PBEsol": 1.24, "RPBE": 1.34}, {"member": "amorphous Ta₅₀Si₂₀N₃₀", "note": "In 3 of 6 places it took a host atom's site. Its record has doubts on 2 of 6 places.", "r²SCAN": 0.59, "PBEsol": 0.45, "RPBE": 0.63}, {"member": "amorphous Ta₃₆Si₁₄N₅₀"}]}, {"quantity": "the mean barrier of the lowest single hop that was found from where it came to rest, in eV", "methods_and_checks": ["Plane-wave PAW DFT, on paths that a learned potential proposed, in cells of 100 to 120 atoms that learned potentials quenched. The other methods are single points on them, and PBEsol's and RPBE's are scaled to their own volumes. This missed its check. It rests on three loose measurements of Cu's activation energy, with a mark of 25% on average. The last probably includes the energy of solution, and our mean top over the element is 58% under it. We found no value that we could use for amorphous Ta–N, Ta–Si–N, Ti–Si–N, W–N or a carbide. In 32 scored cases in metallic glasses the same barrier was on average 53% off, and too low in all. So these single hops' barriers and rates shouldn't be taken for those of long-range diffusion. No solution energy was checked. Sites differ, so in nitrides and carbides a case's mean solution energy has a standard error of about 0.24 eV (34% of its typical size), and its mean barrier one of 0.23 eV (18%). In other hosts those are 0.16 eV (26%) and 0.18 eV (16%)."], "members": [{"member": "amorphous Ta₇₅Si₂₅", "note": "In 2 of 6 places it took a host atom's site. Its record has doubts on 1 of 6 places.", "r²SCAN": 1.18, "PBEsol": 1.13, "RPBE": 1.06}, {"member": "amorphous Ta₅₀Si₂₀N₃₀", "note": "In 3 of 6 places it took a host atom's site. Its record has doubts on 2 of 6 places.", "r²SCAN": 1.84, "PBEsol": 1.77, "RPBE": 1.69}, {"member": "amorphous Ta₃₆Si₁₄N₅₀", "note": "Its record has doubts on 5 of 6 places.", "r²SCAN": 1.37, "PBEsol": 1.24, "RPBE": 1.22}], "agreement": {"margin": 0.05, "all methods": {"on_each_member's_sign": {"agree": 3, "disagree": 0}, "on_each_pair's_order": {"agree": 3, "disagree": 0}}, "PBEsol against r²SCAN": {"on_each_member's_sign": {"agree": 3, "disagree": 0}, "on_each_pair's_order": {"agree": 3, "disagree": 0}, "mean_difference": -0.0833, "mean_absolute_difference_as_percent_of_the_mean_size": 5.7, "mean_absolute_difference_in_changes_between_members_as_percent_of_their_mean_size": 12.1}, "RPBE against r²SCAN": {"on_each_member's_sign": {"agree": 3, "disagree": 0}, "on_each_pair's_order": {"agree": 3, "disagree": 0}, "mean_difference": -0.14, "mean_absolute_difference_as_percent_of_the_mean_size": 9.6, "mean_absolute_difference_in_changes_between_members_as_percent_of_their_mean_size": 4.5}}}, {"quantity": "the mean energy at that hop's top, against the guest's element, in eV", "methods_and_checks": ["Plane-wave PAW DFT, on paths that a learned potential proposed, in cells of 100 to 120 atoms that learned potentials quenched. The other methods are single points on them, and PBEsol's and RPBE's are scaled to their own volumes. This missed its check. It rests on three loose measurements of Cu's activation energy, with a mark of 25% on average. The last probably includes the energy of solution, and our mean top over the element is 58% under it. We found no value that we could use for amorphous Ta–N, Ta–Si–N, Ti–Si–N, W–N or a carbide. In 32 scored cases in metallic glasses the same barrier was on average 53% off, and too low in all. So these single hops' barriers and rates shouldn't be taken for those of long-range diffusion. No solution energy was checked. Sites differ, so in nitrides and carbides a case's mean solution energy has a standard error of about 0.24 eV (34% of its typical size), and its mean barrier one of 0.23 eV (18%). In other hosts those are 0.16 eV (26%) and 0.18 eV (16%)."], "members": [{"member": "amorphous Ta₇₅Si₂₅", "note": "In 2 of 6 places it took a host atom's site. Its record has doubts on 1 of 6 places.", "r²SCAN": 2.58, "PBEsol": 2.37, "RPBE": 2.4}, {"member": "amorphous Ta₅₀Si₂₀N₃₀", "note": "In 3 of 6 places it took a host atom's site. Its record has doubts on 2 of 6 places.", "r²SCAN": 2.43, "PBEsol": 2.22, "RPBE": 2.32}, {"member": "amorphous Ta₃₆Si₁₄N₅₀"}]}]}